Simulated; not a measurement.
{"formula": "CdSO4·H2O", "space_group": "P2_1/c", "property": "point defect", "of": {"defect": "interstitial O"}, "method": {"name": "r²SCAN supercell at one k-point, searched from several starting structures in PBEsol, corrected for its size, and set against HSE06's band edges", "program": "VASP 6.6.1, with our DFT code for the band edges and the permittivity, our DFT code for the search for higher spins, and pydefect 0.10.1 for the correction"}, "notes": ["Charges from +2 to −2 were calculated, in a supercell of 108 atoms whose images lie 10.6 Å apart. There, at one mean-value k-point, away from Γ, VASP relaxed 16 defect structures with PBEsol, and then, with r²SCAN, the best at each charge that the defect held. A relaxation stops, often at its first step in the second functional, once it is predicted to gain under 4 meV more in the first or 8 meV in the second, and that gain is counted. One that runs out of steps may have up to 50 meV left. The size correction (after Kumagai and Oba) uses a static permittivity of 6.5 to 7.8 by axis.", "The remaining notes are on the crystal's structure and ground state.", "The gap in r²SCAN is typically 20 to 30% too narrow, by our tests."], "structure": {"cell": {"a": 7.646, "b": 7.438, "c": 8.168, "beta": 122.5}, "sites": [["Cd", "4e", 0.2162, 0.2389, 0.4547], ["H", "4e", 0.2071, 0.5199, 0.6908], ["H", "4e", 0.4267, 0.0696, 0.3003], ["S", "4e", 0.2562, 0.6185, 0.2425], ["O", "4e", 0.1135, 0.7356, 0.6148], ["O", "4e", 0.1328, -0.0001, 0.7885], ["O", "4e", 0.2771, 0.098, 0.235], ["O", "4e", 0.3302, 0.5142, 0.1349], ["O", "4e", 0.4351, 0.6979, 0.4161]], "relaxed_in": "r²SCAN", "starting_structure": "a calculated one from the Materials Project"}, "values": {"host_band_gap_eV": 5.62, "stable_charges": null, "transition_levels": [{"charges": "+1/0", "above_valence_band_eV": 1.05, "below_conduction_band_eV": 4.57}, {"charges": "0/-1", "above_valence_band_eV": 3.16, "below_conduction_band_eV": 2.46}, {"charges": "-1/-2", "above_valence_band_eV": 4.0, "below_conduction_band_eV": 1.62}], "formation_energy_with_fermi_level_at_valence_band_top_eV": {"+1": 2.14, "0": 3.19, "-1": 6.35, "-2": 10.35}, "formation_energy_with_fermi_level_in_mid_gap_eV": 3.19, "growth_for_these_energies": {"favours_the_defect": "most", "chemical_potentials_from_elements_at_0_K_eV": {"O": -1.1}, "in_equilibrium_with": ["O₂ gas at 1000 K and 1 bar"]}, "opposite_growth": {"chemical_potentials_from_elements_at_0_K_eV": {"O": -1.87}, "in_equilibrium_with": ["H₂ gas at 1000 K and 1 bar", "solid CdSO₄ from the Materials Project"], "adds_to_formation_energy_eV": 0.77}, "unpaired_electrons": {"+1": 1, "0": 0, "-1": 1, "-2": 0}, "capture_of_a_carrier": {"charge_before": -1, "captures": "hole", "zero_phonon_line_eV": 3.16, "relaxation_energy_eV": null, "mean_phonon_energy_meV": null, "huang_rhys_factor": null, "classical_barrier_to_nonradiative_capture_eV": null, "emission_peak_if_radiative_eV": null, "emission_width_at_300_K_eV": null}}, "ground_state": {"method": "r²SCAN", "program": "our DFT code", "energy_above_hull_meV_per_atom": 0, "magnetic_order": "none"}, "notes_on_the_results": {"notes": ["Aligned by the mean electrostatic potential, HSE06's valence-band top lies 0.81 eV below r²SCAN's, and its conduction-band bottom 0.42 eV above r²SCAN's, whose gap is 4.39 eV with the supercell's settings. Unless it is said below, a deep level stays put while those edges move, so its depth changes by that edge's shift.", "At a charge of −2, it has 1 S at 1.50 Å, and one O atom has moved 1.1 Å away from it. At a charge of −1, with one unpaired electron and 71% of the atoms' spin on one O, it has 1 H at 1.02 Å, and one H atom has moved 0.9 Å towards it. At a charge of 0, it has 1 H at 1.35 Å and 1 O at 1.45 Å, and one O atom has moved 0.8 Å away from it. At a charge of +1, with one unpaired electron and 81% of the atoms' spin on two O, it has 1 O at 1.32 Å, and one O atom has moved 0.8 Å away from it.", "At a charge of +2 it or the atoms near it can rearrange, but the best such structure that was found seems to miss being stable by 0.23 eV (which isn't settled) where it comes nearest: it has 1 O at 1.30 Å.", "From its element at 0 K, whatever else that would form, it costs 1.10 eV less.", "Where a closed shell's last filled and first empty orbitals lay close in energy and were at least partly localised, our DFT code relaxed it in r²SCAN both without spin and as a triplet. For the charge of +2, where they lay 0.10 eV apart, the triplet puts a hole into the valence band, and so isn't counted as a state of the defect; its total energy is 0.37 eV lower than the closed shell's. With the true, wider gap the defect might hold such a triplet, so the spin at +2 is unsure in r²SCAN. No state with opposed spins and no net moment was sought.", "For the charge of +2 the higher spin is passed over only for how its spread carriers are counted. With the true, wider gap the defect might hold them otherwise than in r²SCAN, and that spin might then be the lower. So the energy at a charge of +2 turns on that, and isn't settled. That leaves the list of stable charges unsettled.", "At a charge of −1 the defect can capture a hole from the valence-band top, which frees 3.16 eV. The energy that the atoms then give to phonons is uncertain, since before they move the captured carrier may lie partly in a band, so it isn't given, and nor is what follows from it. Any error in HSE06's gap passes into these energies. The hole is taken from its band's edge, though by this method it first traps itself in this crystal, by 0.85 eV, which would lower the zero-phonon line by as much.", "This method gives each carrier all of its band edge's move from r²SCAN to HSE06, or none of it, though a carrier may really take a part. Carriers that several atoms near the defect share are given none, which may leave the calculated state too low at a charge of +2 and +1. So the energy at a charge of +2 turns on that, and isn't settled.", "These numbers aren't settled, and are only for information. The charges that came out stable are +1, 0, −1 and −2. With the Fermi level at the valence-band top, the formation energy came out at 2.36 eV at a charge of +2.", "H₂ and O₂ are taken as no richer than at 1000 K and 1 bar, and all else is at 0 K. With the Fermi level less than 0.45 eV below the conduction-band bottom its energy is below zero, so it would form until it had pushed the Fermi level back.", "Each charge's spin was chosen at a k-point that splits degenerate levels, and in PBEsol unless another came close there or a triplet was run as above, so a higher one may be the true one. Only its likeliest places were calculated, so a lower one may have been missed. Only the nearest neighbours are listed, so longer bonds may be left out. HSE06 often makes so wide a gap too narrow, by a few tenths of an eV or, in the widest, by over 2 eV, so levels may lie further from one edge or both than is given, and one just inside the true gap may be missed. The edges' error also passes into the formation energies of charged states, and of those with a shallow or localised carrier."], "on_the_method": {"known_error": "This sort of defect wasn't checked systematically, but donors' levels deeper than 0.1 eV were 0.4 eV from measured ones on average, and anion vacancies' 0.6 eV; formation energies were 0.5 eV off for Schottky and Frenkel pairs, nearly all in halides, and a like calculation of neutral oxygen vacancies was 0.8 eV off."}}, "run_times": {"this_property": ["Our DFT code, r²SCAN single point (36 atoms, 3×3×3 k-mesh): 8 s on 4 vCPUs (AMD EPYC).", "Our DFT code, HSE06 single point (36 atoms, 20 k-points): 95 s on 16 vCPUs (AMD EPYC).", "Our DFT code, r²SCAN single point with band energies (36 atoms, 48 k-points, bands at 4 k-points): 8 s on 16 vCPUs (AMD EPYC).", "Our DFT code, r²SCAN DFPT Γ-point phonons, permittivity and Born charges with their ground state (36 atoms, 3×3×3 k-mesh, further k-points of its own for the field's response): 82 s on 16 vCPUs (AMD EPYC).", "pydefect, finite-size charge corrections, 17 runs: 2 to 3 s each on 4 vCPUs, summing to 38 s.", "Our DFT code, r²SCAN relaxation of a supercell's atoms, to compare its spins, 2 runs (109 atoms, 1 k-point): 4.6 min (4 steps) and 13 min (spin-polarised, 7 steps) on 4 vCPUs (Intel Xeon).", "Its runs, timed or not, include those on the perfect crystal, and any on an element, but not those behind its hull of competing phases."]}}